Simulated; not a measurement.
{"material": "rock-salt BaO, stress-free", "wanted": "its energy against competing phases", "series": ["rock-salt MO, stress-free: M changes"], "method": "Plane-wave PAW DFT in VASP 6.6.1 (a patched build, r10), at 0 K and without spin, in a neutral periodic cell, Ba₈O₈. It has a cutoff of 600 eV, mostly the GW potentials, a correction for Pulay stress, and 32 k-points, moved a quarter of a step off Γ. The learned potential PET-MAD searched for distortions from 34 shaken starts, and PBEsol relaxed its lowest minimum. Each functional relaxed the atoms and the lattice itself, and went on downhill wherever a vibration at Γ was unstable, alone or with a strain, whose stiffness was taken from the learned potential. So only distortions with this cell's period were tried. Each other phase has its own search and relaxations, in a cell and on a k-mesh of its own. The wurtzite cell had no test of its vibrations in DFT. HSE06's energies are for the r²SCAN+rVV10 structures, as PBEsol's on a fine k-mesh plus the hybrid's change from it on a coarse one.", "definitions": "A formula unit is that of the undoped host, BaO, with its share of any added or missing atoms. Energies have no zero-point or thermal part, and no surfaces. A cell's framework is the bonds of the cations on Ba's sites, up to 1.3 times each one's mean length. The cell counts as its phase while it keeps most of the ideal framework's bonds, gains few others, and keeps roughly its shape, so it may be tilted, distorted, or rebuilt around a dopant. Coordinations are Hoppe's effective ones. Wurtzite includes its flattened form, in which each atom has five bonds.", "known_errors": ["Against measurements, where the first method is judged by marks that were set beforehand.", "Whether (Be,Mg)O films grow as rock salt or as wurtzite, in r²SCAN+rVV10, PBEsol, the LDA and HSE06: it's right in 2, 2, 2 and 2 of 2 (mark 100%). That passes.", "In four cases, finer k-meshes moved these energies by up to 1.5 meV per formula unit (6% of that difference), and HSE06's by up to 4 meV (1% of that one).", "The learned potential slightly favours polar forms. Of the first 135 cells that were searched again from another seed, two ended lower, by 1 and 4 meV per formula unit. "], "the wurtzite phase's energy over the rock-salt one's, in meV per formula unit": {"r²SCAN+rVV10": 135.4, "PBEsol": 55.8, "LDA": 90.8, "HSE06": 29.7, "methods_agree_on_the_sign": "yes"}, "each_phase_in_r²SCAN+rVV10": {"rock-salt": {"space_group": "Fm-3m", "a_b_c_A": [5.521, 5.521, 5.521], "volume_per_formula_unit_A3": 42.08, "mean_bond_A_and_coordination": {"Ba": [2.761, 6.0]}, "framework's_bonds": {"ideal": 48, "lost": 0, "new": 0}, "largest_shift_from_an_ideal_site_A": 0.0, "HSE06_gap_eV": 3.31}, "wurtzite": {"space_group": "P6_3/mmc", "a_b_c_A": [4.521, 4.522, 5.555], "volume_per_formula_unit_A3": 49.18, "mean_bond_A_and_coordination": {"Ba": [2.662, 4.8]}, "framework's_bonds": {"ideal": 16, "lost": 0, "new": 4}, "largest_shift_from_an_ideal_site_A": 0.64, "HSE06_gap_eV": 3.51}}, "run_times": ["a search with the learned potential PET-MAD, 2 runs (8 to 16 atoms): 40 to 41 s each on 16 vCPUs (AMD EPYC).", "PBEsol permittivity and Born charges by perturbation theory in Quantum ESPRESSO (16 atoms): 1,722 s on 16 vCPUs (AMD EPYC).", "PBEsol forces on displaced atoms in Quantum ESPRESSO, 3 runs (16 atoms): 667 to 846 s each on 16 vCPUs (AMD EPYC)."]}